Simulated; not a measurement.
{"formula": "Cs2RuBr6", "space_group": "I4/mmm", "property": "effective masses", "method": {"name": "r²SCAN+rVV10 without spin–orbit coupling or phonons, as the bare bands' conductivity masses, averaged over each edge's carriers at 300 K", "program": "The DFT code and BoltzTraP2 26.3.1"}, "notes": ["A carrier's mass is the harmonic mean over directions.", "The distance to the next band is the least at one k-point, among the states within 0.1 eV of the edge.", "The moments are held in their order, which a real crystal may have lost at 300 K. Another order, even of nearly the same energy, can halve or double a heavy mass.", "Values are capped at 50 mₑ. A heavier mass is only rough, and the interpolation's noise can make it far too light.", "The remaining notes are on the crystal's structure and ground state.", "Without a U, the gap in r²SCAN+rVV10 of a compound with moments on an open d shell can be several times too narrow.", "r²SCAN+rVV10 can choose the wrong magnetic order, or give one to a crystal that really has none."], "caution": "Some of these results are doubtful; see the notes after them.", "structure": {"cell": {"a": 7.592, "c": 10.266}, "sites": [["Cs", "4d", 0, 0.5, 0.25], ["Ru", "2a", 0, 0, 0], ["Br", "4e", 0, 0, 0.2409], ["Br", "8h", 0.2341, 0.2341, 0]], "relaxed_in": "r²SCAN+rVV10", "starting_structure": "a calculated one from the Open Quantum Materials Database"}, "values": {"electron_mass_mₑ": 17, "electron_masses_by_direction_mₑ": {"in the ab plane": 19, "along c": 15}, "electron_density_of_states_mass_mₑ": 12, "effective_density_of_conduction_states_at_300_K_per_cm3": 1e+21, "distance_to_the_next_conduction_band_of_its_spin_eV": 0.0, "hole_mass_mₑ": 3.3, "hole_masses_by_direction_mₑ": {"in the ab plane": 2.2, "along c": "over 50"}, "hole_density_of_states_mass_mₑ": 4.0, "effective_density_of_valence_states_at_300_K_per_cm3": 2e+20, "distance_to_the_next_valence_band_of_its_spin_eV": 0.51}, "ground_state": {"method": "r²SCAN+rVV10", "program": "dft", "energy_above_hull_meV_per_atom": 0, "magnetic_order": "antiferromagnetic"}, "notes_on_the_results": {"notes": ["Holes: 2.18 mₑ in the ab plane and 780 along c, with a harmonic mean of 3.26. Their density-of-states mass, with all bands and valleys, is 3.95 mₑ. At the edge's own wavevector, the next band of its spin lies 0.52 eV lower. Among the states within 0.1 eV of the edge, that vertical distance falls to about 0.51 eV.", "The gap of these bands, 0.34 eV, is well under HSE06's, 1.67, so their edges may be other states than the real ones, or have other shapes.", "The magnetic cell is twice as large as the crystal's primitive cell. That folds the bands, so the next band can be the same one, brought from another wavevector.", "The remaining notes are on the crystal's structure and ground state.", "The ground state leaves out spin–orbit coupling, which is strong on Ru, and can change or remove the moments, and with them the order and any gap."], "on_the_method": {"known_error": "We have no test on magnets or on bands as narrow as its electrons' and holes', whose masses depend strongly on the functional, and whose real carriers often hop as small polarons."}}, "run_times": {"this_property": ["r²SCAN+rVV10 single point with band energies, 4 runs (18 atoms, 64 k-points, spin-polarised): from 21 s (bands at 18 k-points) to 2.1 min (bands at 320 k-points) on 16 vCPUs, summing to 4.9 min.", "BoltzTraP2, band interpolation and Boltzmann transport (18 atoms, 6 bands, 85 irreducible k-points): 3 s on 4 vCPUs (AMD EPYC).", "Together these used 78 vCPU-minutes."]}}